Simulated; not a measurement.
{"formula": "Pu2H2Br3Cl", "space_group": "P3m1", "property": "band gap", "method": {"name": "HSE06, without phonons or spin–orbit coupling", "program": "dft", "known_error": "We have no test on such magnets, and in our tests on four magnetic dioxides of actinides HSE06 missed the measured gap by 0.3 eV on average."}, "notes": ["Whether the gap is direct is judged in the zone of the magnetic cell, which is twice as large as the crystal's primitive cell and folds its bands.", "Spin–orbit coupling, which is left out, splits a partly filled f shell, and may change this gap markedly.", "The remaining notes are on the crystal's structure and ground state.", "A partly filled 5f shell has several states in r²SCAN, and a calculation can end in one that is up to 0.1 eV per atom above the lowest, with another gap and another ranking of the magnetic orders.", "r²SCAN puts the filled 5f levels of plutonium too high and the empty ones too low, so the real gap may be much wider than r²SCAN's, as it was by 1.5 to 2 eV in our tests of three dioxides.", "r²SCAN+rVV10 can choose the wrong magnetic order, or give one to a crystal that really has none."], "caution": "The crystal's structure or ground state is in some doubt; see the notes after the results.", "structure": {"cell": {"a": 3.919, "c": 13.688}, "sites": [["Pu", "1a", 0, 0, 0], ["Pu", "1a", 0, 0, 0.4877], ["H", "1b", "1/3", "2/3", 0.4898], ["H", "1c", "2/3", "1/3", 1.0016], ["Br", "1b", "1/3", "2/3", 0.1422], ["Br", "1b", "1/3", "2/3", 0.858], ["Br", "1c", "2/3", "1/3", 0.6308], ["Cl", "1c", "2/3", "1/3", 0.3608]], "relaxed_in": "r²SCAN+rVV10", "starting_structure": "a calculated one from the Open Quantum Materials Database"}, "values": {"band_gap_eV": 3.01, "gap_type": "indirect", "least_direct_gap_eV": 3.16, "band_gap_with_spin_orbit_eV": null}, "ground_state": {"method": "r²SCAN+rVV10", "program": "dft", "energy_above_hull_meV_per_atom": 0, "band_gap_eV": 0.6, "band_gap_with_spin_orbit_eV": 0.54, "magnetic_order": "antiferromagnetic", "kind_of_order_is_decided_in_this_method": false}, "notes_on_the_results": {"notes": ["HSE06 with spin–orbit coupling isn't set up here for magnets. The change that the coupling makes in r²SCAN+rVV10 would leave a gap of 2.95 eV, but what it does to this partly filled shell there needn't hold in HSE06.", "The remaining notes are on the crystal's structure and ground state.", "The ground state's moments on plutonium are the spins alone, without the orbital moments that spin–orbit coupling brings. The real moments on plutonium, and their order, may be quite different, or they may vanish.", "The magnetic order is undecided, since the lowest states are too close to rank with confidence.", "The gap depends on the order: in r²SCAN+rVV10 and on the same k-points, another state, with a net moment of 10.0 μB per formula unit, has a gap that is 0.15 eV narrower.", "In its magnetic order, a distortion shifts atoms by up to 0.01 Å, which is averaged out in the structure that is given."]}, "run_times": {"this_property": ["HSE06 single point with band energies, 2 runs (16 atoms, 30 k-points, bands at 8 k-points, spin-polarised): 21 to 57 min each on 16 vCPUs (Intel Xeon).", "PBEsol+U single point, with its SCF unconverged (16 atoms, 8 k-points, spin-polarised): 3.9 min on 4 vCPUs (Intel Xeon).", "PBEsol+U single point, 2 runs (16 atoms, 8 k-points, spin-polarised): 39 to 77 s each on 4 vCPUs (Intel Xeon).", "PBEsol+U search for the lowest filling of the orbitals (16 atoms, 8 k-points, spin-polarised, light settings): 10 min on 4 vCPUs (Intel Xeon).", "Together these used 22 vCPU-hours."]}}